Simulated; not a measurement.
{"formula": "Ba5Bi5O13", "space_group": "C2", "property": "electric field gradients and quadrupole couplings", "method": {"name": "r²SCAN", "program": "dft", "known_error": "In our tests on 74 crystals, 83 quadrupole couplings of various elements lay typically 10% from the measured ones, and within 25% four times in five, though small ones can be far off."}, "notes": ["The gradients are for atoms at rest. Vzz is the tensor's principal value of largest size. A coupling is the size of eQVzz/h, for the isotope's tabulated quadrupole moment Q (Stone, IAEA, INDC(NDS)-0833, 2021, and for Bi arXiv:2503.19488). A site's number counts its element's sites in the structure's order. The gradients are calculated with harder PAW data than usual, which can change the gradients at elements other than Bi by about a tenth.", "Spin–orbit coupling is left out, which can move the gradients at and beside Bi. In our tests it moved some heavy elements' by next to nothing, and Bi's in Bi₂Se₃ by over half."], "caution": "Some of these results are doubtful; see the notes after them.", "values": {"sites": {"Ba1": {"Vzz_1e21_V_per_m2": 15.3, "asymmetry": 0.18, "isotope": "137Ba", "quadrupole_coupling_size_MHz": 87.3, "highest_NQR_line_MHz": 43.9}, "Ba2": {"Vzz_1e21_V_per_m2": 17.6, "asymmetry": 0.25, "isotope": "137Ba", "quadrupole_coupling_size_MHz": 100, "highest_NQR_line_MHz": 50.7}, "Ba3": {"Vzz_1e21_V_per_m2": 4.94, "asymmetry": 0.5, "isotope": "137Ba", "quadrupole_coupling_size_MHz": 28.2, "highest_NQR_line_MHz": 14.7}, "Ba4": {"Vzz_1e21_V_per_m2": -8.9, "asymmetry": 0.8, "isotope": "137Ba", "quadrupole_coupling_size_MHz": 50.8, "highest_NQR_line_MHz": 28.0}, "Ba5": {"Vzz_1e21_V_per_m2": 13.2, "asymmetry": 0.56, "isotope": "137Ba", "quadrupole_coupling_size_MHz": 75.1, "highest_NQR_line_MHz": 39.4}, "Bi1": {"Vzz_1e21_V_per_m2": -36.6, "asymmetry": 0.22, "Vzz_axis": "along b", "isotope": "209Bi", "quadrupole_coupling_size_MHz": 373, "highest_NQR_line_MHz": 62.0}, "Bi2": {"Vzz_1e21_V_per_m2": -28.2, "asymmetry": 0.43, "Vzz_axis": "towards a neighbouring O", "isotope": "209Bi", "quadrupole_coupling_size_MHz": 288, "highest_NQR_line_MHz": 47.2}, "Bi3": {"Vzz_1e21_V_per_m2": -39.5, "asymmetry": 0.24, "Vzz_axis": "at 45° to its shortest bond (to O)", "isotope": "209Bi", "quadrupole_coupling_size_MHz": 403, "highest_NQR_line_MHz": 66.9}, "Bi4": {"Vzz_1e21_V_per_m2": -34.7, "asymmetry": 0.17, "Vzz_axis": "at 45° to its shortest bond (to O)", "isotope": "209Bi", "quadrupole_coupling_size_MHz": 354, "highest_NQR_line_MHz": 58.9}, "Bi5": {"Vzz_1e21_V_per_m2": -71.8, "asymmetry": 0.07, "Vzz_axis": "at 13° to its shortest bond (to O)", "isotope": "209Bi", "quadrupole_coupling_size_MHz": 732, "highest_NQR_line_MHz": 122}, "Bi6": {"Vzz_1e21_V_per_m2": -40.7, "asymmetry": 0.44, "Vzz_axis": "at 47° to its shortest bond (to O)", "isotope": "209Bi", "quadrupole_coupling_size_MHz": 415, "highest_NQR_line_MHz": 68.0}, "O1": {"Vzz_1e21_V_per_m2": 11.7, "asymmetry": 0.21, "isotope": "17O", "quadrupole_coupling_size_MHz": 7.26, "highest_NQR_line_MHz": 2.16}, "O2": {"Vzz_1e21_V_per_m2": 6.11, "asymmetry": 0.09, "isotope": "17O", "quadrupole_coupling_size_MHz": 3.78, "highest_NQR_line_MHz": 1.13}, "O3": {"Vzz_1e21_V_per_m2": 6.79, "asymmetry": 0.06, "isotope": "17O", "quadrupole_coupling_size_MHz": 4.2, "highest_NQR_line_MHz": 1.26}, "O4": {"Vzz_1e21_V_per_m2": 7.37, "asymmetry": 0.11, "isotope": "17O", "quadrupole_coupling_size_MHz": 4.57, "highest_NQR_line_MHz": 1.37}, "O5": {"Vzz_1e21_V_per_m2": 6.0, "asymmetry": 0.09, "isotope": "17O", "quadrupole_coupling_size_MHz": 3.72, "highest_NQR_line_MHz": 1.11}, "O6": {"Vzz_1e21_V_per_m2": 12.8, "asymmetry": 0.13, "isotope": "17O", "quadrupole_coupling_size_MHz": 7.91, "highest_NQR_line_MHz": 2.37}, "O7": {"Vzz_1e21_V_per_m2": 10.1, "asymmetry": 0.04, "isotope": "17O", "quadrupole_coupling_size_MHz": 6.25, "highest_NQR_line_MHz": 1.87}, "O8": {"Vzz_1e21_V_per_m2": 6.97, "asymmetry": 0.31, "isotope": "17O", "quadrupole_coupling_size_MHz": 4.31, "highest_NQR_line_MHz": 1.27}, "O9": {"Vzz_1e21_V_per_m2": 11.3, "asymmetry": 0.22, "isotope": "17O", "quadrupole_coupling_size_MHz": 7.02, "highest_NQR_line_MHz": 2.09}, "O10": {"Vzz_1e21_V_per_m2": 9.46, "asymmetry": 0.07, "isotope": "17O", "quadrupole_coupling_size_MHz": 5.86, "highest_NQR_line_MHz": 1.76}, "O11": {"Vzz_1e21_V_per_m2": 5.95, "asymmetry": 0.04, "isotope": "17O", "quadrupole_coupling_size_MHz": 3.68, "highest_NQR_line_MHz": 1.1}, "O12": {"Vzz_1e21_V_per_m2": 6.19, "asymmetry": 0.16, "isotope": "17O", "quadrupole_coupling_size_MHz": 3.83, "highest_NQR_line_MHz": 1.14}, "O13": {"Vzz_1e21_V_per_m2": 6.88, "asymmetry": 0.39, "isotope": "17O", "quadrupole_coupling_size_MHz": 4.26, "highest_NQR_line_MHz": 1.24}}}, "structure": {"cell": {"a": 11.178, "b": 5.965, "c": 25.752, "beta": 101.39}, "sites": [["Ba", "4c", 0.0749, 0, 0.1492], ["Ba", "4c", 0.0407, 0.5962, 0.6512], ["Ba", "4c", 0.1573, 0.1412, 0.4541], ["Ba", "4c", 0.148, 0.4428, 0.9593], ["Ba", "4c", 0.221, 0.0389, 0.7501], ["Bi", "2a", 0, 0.9656, 0], ["Bi", "2b", 0, 0.6395, 0.5], ["Bi", "4c", 0.1181, 0.0607, 0.3006], ["Bi", "4c", 0.0742, 0.5214, 0.8011], ["Bi", "4c", 0.2267, 0.4703, 0.1059], ["Bi", "4c", 0.1904, 0.1181, 0.6029], ["O", "4c", 0.0004, 0.323, 0.2656], ["O", "4c", 0.0133, 0.813, 0.7442], ["O", "4c", 0.0886, 0.5384, 0.1684], ["O", "4c", 0.0294, 0.1355, 0.6325], ["O", "4c", 0.1612, 0.9429, 0.9547], ["O", "4c", 0.1074, 0.655, 0.4423], ["O", "4c", 0.1223, 0.4063, 0.5426], ["O", "4c", 0.0771, 0.2446, 0.0509], ["O", "4c", 0.1262, 0.9047, 0.539], ["O", "4c", 0.1487, 0.7511, 0.0683], ["O", "4c", 0.2485, 0.3325, 0.3442], ["O", "4c", 0.1336, 0.192, 0.8437], ["O", "4c", 0.2306, 0.0484, 0.2433]], "relaxed_in": "r²SCAN", "starting_structure": "a calculated one from the Alexandria database"}, "ground_state": {"method": "r²SCAN", "program": "dft", "energy_above_hull_meV_per_atom": 57, "magnetic_order": "none"}, "notes_on_the_results": {"notes": ["By Löwdin's projections, Bi3's p orbital along the axis of Vzz holds 0.71 electrons, and the two across it 0.57 each on average; Bi5's p orbital along the axis of Vzz holds 0.75 electrons, and the two across it 0.56 each on average; Bi6's p orbital along the axis of Vzz holds 0.72 electrons, and the two across it 0.57 each on average. These counts move charge from anions to cations, so they compare only between sites with like neighbours, and to about 0.03 electron. In our tests an imbalance of under 0.2 electron followed the gradient poorly.", "Where the asymmetry is near 1, Vzz's sign and axis say little.", "The remaining notes are on the crystal's structure and ground state.", "The crystal's relaxation moved far from the starting structure.", "The ground state's band edges weren't searched for again with spin–orbit coupling, so its gap with that may be too wide.", "At its size, the gap in r²SCAN is typically 20 to 40% too narrow, by our tests, and can be under half the real one."]}, "run_times": {"this_property": ["r²SCAN single point with electric field gradients (46 atoms, 60 k-points, 800 eV cutoff): 3.1 min on 16 vCPUs (AMD EPYC).", "r²SCAN single point (46 atoms, 60 k-points): 93 s on 16 vCPUs (AMD EPYC).", "Together these used 75 vCPU-minutes."]}}